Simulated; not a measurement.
{"formula": "ZnFe2(SeO3)4", "space_group": "Pc", "property": "surface energy and band edges", "of": {"face": "(1 0 0)", "terminations": ["O, with Se at 0.78 Å beneath it as cut", "O, with Se at 0.84 Å beneath it as cut"]}, "method": {"name": "r²SCAN+U (U = 2.5 eV on Fe) on a slab", "program": "dft"}, "notes": ["The cut isn't flat, but goes round some atoms.", "The cut breaks 6.2 Fe–O (1.95 to 1.98 Å) bonds per nm², for the two new faces together.", "The slab's two sides differ, so its energy and stress are their means, and any pair of numbers is in the order of the terminations.", "With a U, the d or f electrons at a face may have several states, and no other was sought.", "The slab is bare and stoichiometric. A learned potential (PET-OMat) chose its cut.", "The remaining notes are on the crystal's structure and ground state.", "In our tests on oxides, the gap in r²SCAN with a U missed measured ones by 0.5 eV on average, and was about as often too wide as too narrow.", "r²SCAN+U can choose the wrong magnetic order, or give one to a crystal that really has none."], "caution": "Some of these results are doubtful; see the notes after them.", "structure": {"cell": {"a": 8.223, "b": 8.033, "c": 8.091, "beta": 92.26}, "sites": [["Zn", "2a", 0.0002, 0.0997, -0.0005], ["Fe", "2a", 0.1629, 0.2621, 0.4055], ["Fe", "2a", 0.6539, 0.2367, 0.8989], ["Se", "2a", 0.3408, 0.0685, 0.1081], ["Se", "2a", 0.4835, 0.4419, 0.5748], ["Se", "2a", 0.7485, 0.1798, 0.3203], ["Se", "2a", 0.9722, 0.4026, 0.7066], ["O", "2a", 0.046, 0.4688, 0.3573], ["O", "2a", 0.1431, 0.305, 0.6476], ["O", "2a", 0.175, 0.19, 0.165], ["O", "2a", 0.2235, 0.0169, 0.449], ["O", "2a", 0.3886, 0.3361, 0.4132], ["O", "2a", 0.4436, 0.215, 0.0086], ["O", "2a", 0.5855, 0.2795, 0.667], ["O", "2a", 0.6393, 0.008, 0.3497], ["O", "2a", 0.6405, 0.4711, 0.9713], ["O", "2a", 0.7981, 0.164, 0.1148], ["O", "2a", 0.8945, 0.2477, 0.8301], ["O", "2a", 0.9347, 0.1291, 0.4134]], "relaxed_in": "r²SCAN+U (U = 2.5 eV on Fe)", "starting_structure": "a calculated one from the Materials Project", "slab": {"atoms": 114, "thickness_A": 24.7, "surface_cell": {"a": 8.03, "b": 8.09, "gamma": 90.0}}}, "values": {"mean_surface_energy_J_per_m2": null, "ionisation_energy_eV": null, "electron_affinity_eV": null}, "ground_state": {"method": "r²SCAN+U", "program": "dft", "energy_above_hull_meV_per_atom": 1, "magnetic_order": "antiferromagnetic"}, "notes_on_the_results": {"notes": ["As cut, the slab has an electric field inside, from a polar cut or from charge that passes between its sides, and it wasn't relaxed. Another termination of this face needn't have one. Such a field tilts a slab's levels, and makes its energy depend on its thickness. So its figures are unreliable, and none is given as a value."], "on_the_method": {"known_error": "None applies, since it gives no value."}}, "run_times": {"this_property": ["The learned potential PET-OMat, first guess at the structure, which DFT may not use (38 atoms): 19 s on 4 vCPUs (Intel Xeon).", "The learned potential PET-OMat, screening and relaxations of candidate slabs, 6 runs: from 96 s (at most 96 atoms, 1 face) to 7.8 min (at most 200 atoms, 6 faces) on 16 vCPUs (AMD EPYC), summing to 26 min.", "r²SCAN+U relaxation in a fixed cell, 4 runs (spin-polarised, cell with vacuum): from 95 s (76 atoms, 4 k-points, 7 steps) to 20 min (114 atoms, 6 k-points, 13 steps) on 16 vCPUs (AMD EPYC), summing to 32 min.", "r²SCAN+U single point, 23 runs (spin-polarised): from 36 s (38 atoms, 3×3×3 k-mesh) to 40 min (114 atoms, 49 k-points, cell with vacuum) on 16 vCPUs (AMD EPYC), summing to 3.3 h.", "r²SCAN+U single point, 2 runs (114 atoms, 35 k-points, spin-polarised, cell with vacuum): 15 to 22 min each on 32 vCPUs (AMD EPYC).", "r²SCAN+U single point with band energies, 3 runs (spin-polarised): from 37 s (38 atoms, 3×3×3 k-mesh, bands at 1 k-point) to 9.7 min (114 atoms, 12 k-points, bands at 17 k-points, cell with vacuum) on 16 vCPUs (AMD EPYC), summing to 17 min.", "HSE06 single point with band energies (38 atoms, 3×3×3 k-mesh, bands at 4 k-points, spin-polarised): 2.2 min on 32 vCPUs (AMD EPYC).", "HSE06 single point (76 atoms, 4 k-points, spin-polarised, cell with vacuum): 4.2 min on 16 vCPUs (AMD EPYC).", "Together these used 94 vCPU-hours.", "These runs were for 6 cuts of its faces together."]}}